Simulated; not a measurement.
{"material": "amorphous Si₈₁Al₁₉ oxide", "family": "silicate glasses and oxynitrides", "design": {"base": "Si", "second": "Al", "second_percent": 19, "third": null, "third_percent": 0, "fourth": null, "fourth_percent": 0, "nitrogen": 0}, "nominal_atomic_percent": {"Al": 6.54, "O": 65.58, "Si": 27.88}, "method": "One cell of this glass, which learned potentials quenched from the melt and DFT then relaxed. One cell's values scatter about the glass's. Springs kept the hot anions from pairing. So fast a quench leaves more disorder than a real glass has, and the composition may really crystallise or unmix. VASP then calculated the cells in r²SCAN+rVV10 at one k-point, without spin. A cell counts as relaxed if no force is over 0.15 eV/Å. A learned potential proposes how the ions follow a strain or a field, and directions in which it slides are pinned. That can leave one cell's modulus a fifth too high. The moduli are Voigt's averages, an upper bound. Neighbours are counted within 1.32 times the cation's usual distance to its three nearest anions, and their means are over the cations. The mean bond length averages each kind of bond's median. The formation energy is from the elements' crystals and molecules, whose runs had their own cutoff and k-meshes, with no correction. The electrons' responses are plain r²SCAN's. The spectrum is of independent electrons on a finer mesh, with the empty bands raised by HSE06's shift. Tauc's line is fitted where α is 30,000 to 200,000 per cm, and no gap is given where it ends well below the cells' lowest transitions. The index is at 633 nm, from ε∞ in a finite field, with that spectrum's dispersion.", "check_against_measurements": {"summary": "Against measurements on dense films and bulk glasses of oxides and oxynitrides, this method's mean error, and its root-mean-square error in a change, were: density 1% low and 5% (45 cases); Young's modulus 18% low and 21% (29 cases); index 1% high and 3% (34 cases); dielectric constant κ 3% low and 37% (76 cases); Tauc gap 13% low and 23% (31 cases, and 1 with no value). Over amorphous materials of all sorts, they were 1% high and 2% for 50 bond lengths, and 1% high and 13% for 53 coordination numbers. No formation energy or thermal conductivity was compared.", "properties": {"density": {"bar": "met", "least_change_taken_as_resolved": "12%"}, "Young's modulus": {"bar": "missed, with an error in a change of 21% (23% among films), against a bar of 11% and 64% for predicting no change", "least_change_taken_as_resolved": "26%"}, "refractive index": {"bar": "missed, with an error in a change of 4.1% among films, against a bar of 3.5% and 19% for predicting no change", "least_change_taken_as_resolved": "7%"}, "dielectric constant κ": {"bar": "missed, with an error in a change of 37% (45% among films), against a bar of 15% and 90% for predicting no change", "least_change_taken_as_resolved": "57%"}, "Tauc gap": {"bar": "missed, with an error in a change of 23%, against a bar of 9% and 39% for predicting no change", "least_change_taken_as_resolved": "26%"}, "mean bond length": {"bar": "missed, with an error in a change of 2.7% among films, against a bar of 2% and 22% for predicting no change", "least_change_taken_as_resolved": "4%"}, "mean coordination number": {"bar": "missed, with an error in a change of 13% (15% among films), against a bar of 10% and 69% for predicting no change", "least_change_taken_as_resolved": "17%"}}}, "atoms_in_the_cell": {"Al": 6, "O": 65, "Si": 28}, "density_g_per_cm3": 2.371, "youngs_modulus_gpa": 78.581, "mean_coordination": 4.088, "mean_bond_length_angstrom": 1.652, "formation_energy_ev_per_atom": -3.02, "bulk_modulus_gpa": 47.524, "shear_modulus_gpa": 32.089, "failures": [], "structure_from_the_learned_potential": {"cubic_cell_side_angstrom": 11.181, "positions_angstrom": {"Al": [[1.288, 3.803, 8.933], [0.958, 9.57, 9.408], [0.451, 1.131, 8.75], [1.105, 5.206, 11.094], [7.688, 1.325, 6.461], [7.604, 9.737, 6.816]], "O": [[1.273, 6.799, 0.512], [0.193, 3.918, 0.548], [9.287, 6.606, 4.181], [2.333, 3.451, 3.681], [10.818, 2.709, 8.952], [8.887, 7.558, 1.714], [6.532, 9.102, 5.646], [2.715, 0.502, 11.166], [4.056, 2.673, 10.722], [3.37, 7.992, 1.627], [11.003, 10.778, 4.837], [4.41, 10.322, 7.189], [9.796, 6.599, 7.677], [1.722, 9.31, 11.114], [5.55, 4.14, 0.801], [4.253, 4.609, 6.153], [2.587, 8.661, 6.545], [4.684, 5.405, 10.19], [11.142, 2.657, 2.849], [9.176, 9.209, 3.779], [8.93, 4.521, 8.949], [0.279, 7.727, 5.837], [8.892, 0.225, 0.377], [2.136, 8.269, 3.978], [5.74, 10.005, 9.546], [9.441, 9.002, 6.407], [7.04, 3.391, 2.886], [5.044, 6.988, 5.136], [11.181, 0.553, 7.218], [1.963, 1.985, 9.155], [0.738, 2.113, 5.245], [3.487, 6.293, 7.983], [1.891, 4.209, 7.373], [2.124, 10.437, 8.482], [2.606, 10.298, 2.309], [3.325, 7.657, 10.154], [8.319, 2.153, 9.937], [9.794, 4.874, 2.379], [2.402, 4.451, 10.195], [7.435, 8.385, 10.859], [4.655, 9.11, 3.681], [0.093, 8.521, 8.409], [6.719, 1.73, 0.915], [4.558, 2.565, 2.539], [2.215, 0.015, 5.927], [6.918, 2.225, 5.248], [8.466, 11.039, 5.726], [6.713, 0.173, 7.489], [9.166, 2.647, 1.168], [7.761, 8.911, 8.321], [2.329, 6.193, 5.653], [5.681, 7.454, 9.013], [0.314, 11.079, 1.186], [9.405, 6.703, 10.379], [0.119, 4.679, 4.519], [4.383, 5.046, 3.532], [6.96, 7.772, 3.454], [8.871, 3.958, 4.686], [0.219, 5.306, 9.439], [11.081, 11.012, 9.874], [10.037, 9.109, 0.002], [4.435, 0.97, 8.981], [6.555, 4.873, 5.017], [8.708, 2.306, 7.41], [3.095, 4.496, 1.334]], "Si": [[10.514, 7.936, 7.13], [9.607, 10.038, 5.087], [9.88, 5.814, 9.108], [0.803, 3.245, 4.103], [1.88, 10.701, 0.937], [4.051, 4.246, 11.143], [7.312, 3.559, 4.467], [10.379, 3.523, 1.704], [8.912, 7.915, 0.146], [3.585, 3.873, 2.769], [2.822, 10.168, 7.033], [3.226, 8.912, 2.967], [9.16, 2.934, 8.786], [5.812, 8.267, 4.509], [5.331, 10.994, 8.333], [5.042, 5.379, 4.963], [6.665, 8.657, 9.451], [1.858, 7.704, 5.475], [8.564, 7.763, 3.283], [2.469, 7.81, 0.312], [3.301, 1.499, 10.0], [10.291, 10.692, 0.146], [8.212, 1.717, 0.306], [4.308, 6.663, 9.303], [0.703, 0.61, 5.788], [9.801, 5.074, 3.988], [5.97, 2.939, 1.765], [2.949, 5.274, 6.845]]}}, "structure_relaxed_by_dft": {"cubic_cell_side_angstrom": 11.166, "positions_angstrom": {"Al": [[1.286, 3.789, 8.92], [0.955, 9.556, 9.402], [0.454, 1.121, 8.737], [1.11, 5.194, 11.078], [7.672, 1.319, 6.443], [7.611, 9.73, 6.813]], "O": [[1.273, 6.789, 0.506], [0.204, 3.9, 0.543], [9.271, 6.595, 4.188], [2.326, 3.456, 3.674], [10.803, 2.696, 8.936], [8.885, 7.537, 1.718], [6.535, 9.098, 5.647], [2.706, 0.502, 11.159], [4.048, 2.673, 10.719], [3.372, 7.993, 1.619], [11.001, 10.755, 4.822], [4.415, 10.294, 7.195], [9.782, 6.583, 7.661], [1.711, 9.304, 11.107], [5.542, 4.15, 0.796], [4.25, 4.598, 6.14], [2.587, 8.641, 6.536], [4.675, 5.416, 10.175], [11.123, 2.648, 2.851], [9.159, 9.196, 3.769], [8.915, 4.51, 8.938], [0.274, 7.728, 5.825], [8.871, 0.22, 0.383], [2.129, 8.252, 3.964], [5.747, 9.997, 9.55], [9.425, 8.998, 6.398], [7.027, 3.39, 2.88], [5.039, 6.986, 5.15], [0.0, 0.532, 7.211], [1.959, 1.982, 9.148], [0.744, 2.103, 5.243], [3.473, 6.281, 7.965], [1.888, 4.185, 7.355], [2.123, 10.423, 8.48], [2.602, 10.295, 2.32], [3.309, 7.664, 10.123], [8.309, 2.139, 9.917], [9.795, 4.87, 2.378], [2.408, 4.448, 10.172], [7.419, 8.357, 10.854], [4.65, 9.102, 3.687], [0.086, 8.512, 8.403], [6.7, 1.73, 0.909], [4.543, 2.576, 2.528], [2.224, 0.011, 5.923], [6.891, 2.224, 5.24], [8.463, 11.035, 5.711], [6.713, 0.176, 7.484], [9.147, 2.65, 1.16], [7.767, 8.907, 8.318], [2.319, 6.176, 5.635], [5.669, 7.457, 8.978], [0.302, 11.064, 1.197], [9.403, 6.688, 10.368], [0.121, 4.671, 4.531], [4.378, 5.057, 3.527], [6.945, 7.754, 3.455], [8.865, 3.939, 4.673], [0.225, 5.289, 9.422], [11.071, 11.001, 9.869], [10.019, 9.092, 11.162], [4.432, 0.965, 8.978], [6.556, 4.875, 5.009], [8.694, 2.305, 7.385], [3.084, 4.514, 1.328]], "Si": [[10.493, 7.928, 7.12], [9.596, 10.028, 5.07], [9.869, 5.802, 9.095], [0.801, 3.238, 4.107], [1.871, 10.692, 0.948], [4.037, 4.252, 11.119], [7.303, 3.554, 4.46], [10.368, 3.513, 1.7], [8.9, 7.893, 0.152], [3.574, 3.887, 2.764], [2.826, 10.146, 7.03], [3.226, 8.906, 2.965], [9.147, 2.923, 8.766], [5.808, 8.264, 4.515], [5.335, 10.979, 8.331], [5.041, 5.381, 4.961], [6.664, 8.643, 9.442], [1.853, 7.691, 5.463], [8.549, 7.747, 3.281], [2.465, 7.806, 0.307], [3.298, 1.497, 9.994], [10.271, 10.674, 0.148], [8.196, 1.712, 0.302], [4.298, 6.667, 9.277], [0.711, 0.599, 5.782], [9.793, 5.068, 3.988], [5.959, 2.942, 1.755], [2.938, 5.258, 6.827]]}}, "run_times": ["melt and quench on the learned potential PET-MAD-S 1.6, 2 runs (96 to 99 atoms): 3,146 to 7,463 s each on 4 vCPUs (AMD EPYC, Intel Xeon).", "r²SCAN+rVV10 relaxation in VASP, 6 runs (96 to 104 atoms): 223 to 570 s each on 16 vCPUs (AMD EPYC, Intel Xeon).", "r²SCAN response to a field in VASP, 4 runs (96 to 104 atoms): 794 to 1,587 s each on 16 vCPUs (AMD EPYC, Intel Xeon).", "r²SCAN+rVV10 force constants in VASP, 4 runs (96 to 104 atoms): 397 to 493 s each on 16 vCPUs (AMD EPYC, Intel Xeon).", "r²SCAN+rVV10 elastic constants in VASP, 6 runs (96 to 104 atoms): 778 to 1,236 s each on 16 vCPUs (AMD EPYC, Intel Xeon).", "HSE06 levels in VASP, 4 runs (96 to 104 atoms): 113 to 127 s each on 16 vCPUs (AMD EPYC, Intel Xeon).", "r²SCAN optical spectrum in VASP, 4 runs (96 to 104 atoms): 377 to 621 s each on 16 vCPUs (AMD EPYC, Intel Xeon).", "r²SCAN response to a field in VASP (again, by damped steps, as the Born charges had missed their sum rule), 3 runs (96 to 104 atoms): 963 to 1,888 s each on 16 vCPUs (AMD EPYC, Intel Xeon).", "melt and quench on the learned potential PET-MAD-S 1.6 (with VASP's single points, to correct its pressure), 4 runs (96 to 104 atoms): 5,120 to 9,640 s each on 4 vCPUs (AMD EPYC)."]}